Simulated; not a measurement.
{"material": "Pb(111) on TiSi-ended Ti₅Si₃(0001) (Mn₅Si₃ structure)", "family": "metal films on silicides and a germanide", "design": {"metal": "Pb(111)", "substrate": "Ti5Si3(0001):TiSi"}, "interface": "Pb(111) on TiSi-ended Ti₅Si₃(0001) (Mn₅Si₃ structure)", "metal_structure": "fcc", "model": "A clean film on a clean face, at 0 K. It is strained to a common cell with at least six of its atoms to a layer, and never to a smaller one or a multiple of that, even where the two lattices match, so it usually meets the face at many different sites. The work of adhesion is the work to part them, or twice the metal's surface energy if that is less. The contact angle follows from it by the Young–Dupré equation.", "method": "r²SCAN+rVV10 with PAW at 450 eV, in the DFT code. The learned potential PET-MAD searched for the face's reconstruction and the film's placing, and DFT relaxed the lowest that it found, with the ceramic's lower half held and the film's outer layers rigid. There is no dipole correction. Each material's crystal and surface energy, and an insulator's band edges, were calculated once beforehand, and aren't among this design's timed runs.", "check_against_measurements": {"summary": "No measurement of wetting was found for these crystals, so the values are unchecked. On insulating oxides and halides, the same method's changes were 0.73 J/m² off, against 0.84 for predicting none.", "properties": {}}, "warnings": ["This face's ending names its highest atoms, or an ionic crystal's highest cation, which needn't make up its whole outer plane."], "caution": "Some of these results are doubtful; see the notes after them.", "work_of_adhesion_J_per_m2": 0.93, "work_to_part_J_per_m2": 1.37, "work_to_part_before_sides_relax_J_per_m2": 1.8, "work_to_part_by_PET_MAD_J_per_m2": 1.19, "given_back_as_sides_relax_J_per_m2": {"film": 0.34, "ceramic": 0.09}, "contact_angle_degrees": 0, "metal_surface_energy_J_per_m2": 0.47, "ceramic_surface_energy_mean_of_both_faces_J_per_m2": 2.35, "first_layer_above_highest_ceramic_atom_angstrom": 2.37, "first_layer_to_nearest_ceramic_atom": {"Pb–Ti": {"least_angstrom": 2.8, "mean_angstrom": 3.03, "film_atoms": 13, "film_atoms_near_the_least": 10, "near_means_within_angstrom": 0.35}, "Pb–Si": {"least_angstrom": 2.89, "mean_angstrom": 3.17, "film_atoms": 13, "film_atoms_near_the_least": 7, "near_means_within_angstrom": 0.35}}, "in_the_top_angstrom_of_a_cell_of_the_bare_face": "3 Si and 3 Ti", "area_angstrom2": 143.5, "film_principal_strains": [0.0192, 0.0192], "angle_as_laid_between_film_shortest_in_plane_bond_and_face_shortest_repeat_degrees": 16.1, "k_mesh": [3, 3, 1], "crystals": ["Ti₅Si₃ is indexed in P63/mcm, with a = 7.432 Å, c = 5.100 Å, as DFT relaxed it. It started from the Crystallography Open Database's entry 1541130, which PET-MAD relaxed first."], "structure_relaxed_by_PET_MAD": {"cell_angstrom": [[0.0, 12.872, 0.0], [-11.148, 6.436, 0.0], [0.0, 0.0, 31.126]], "elements": ["Ti", "Ti", "Ti", "Ti", "Ti", "Ti", "Ti", "Ti", "Ti", "Si", "Si", "Si", "Si", "Si", "Si", "Si", "Si", "Si", "Ti", "Ti", "Ti", "Ti", "Ti", "Ti", "Ti", "Ti", "Ti", "Ti", "Ti", "Ti", "Ti", "Ti", "Ti", "Si", "Si", "Si", "Si", "Si", "Si", "Si", "Si", "Si", "Ti", "Ti", "Ti", "Ti", "Ti", "Ti", "Ti", "Ti", "Ti", "Ti", "Ti", "Ti", "Ti", "Ti", "Ti", "Si", "Si", "Si", "Si", "Si", "Si", "Si", "Si", "Si", "Ti", "Ti", "Ti", "Ti", "Ti", "Ti", "Ti", "Ti", "Ti", "Ti", "Ti", "Ti", "Ti", "Ti", "Ti", "Si", "Si", "Si", "Si", "Si", "Si", "Si", "Si", "Si", "Ti", "Ti", "Ti", "Ti", "Ti", "Ti", "Pb", "Pb", "Pb", "Pb", "Pb", "Pb", "Pb", "Pb", "Pb", "Pb", "Pb", "Pb", "Pb", "Pb", "Pb", "Pb", "Pb", "Pb", "Pb", "Pb", "Pb", "Pb", "Pb", "Pb", "Pb", "Pb", "Pb", "Pb", "Pb", "Pb", "Pb", "Pb", "Pb", "Pb", "Pb", "Pb", "Pb", "Pb", "Pb", "Pb", "Pb", "Pb", "Pb", "Pb", "Pb", "Pb", "Pb", "Pb", "Pb", "Pb", "Pb", "Pb"], "positions_angstrom": [[-1.929, 6.43, 14.427], [-9.279, 6.417, 14.261], [-5.665, 12.876, 14.347], [-0.887, 1.534, 14.362], [-8.323, 14.437, 14.434], [-4.637, 8.073, 14.271], [-8.384, 11.265, 14.274], [-4.599, 4.898, 14.358], [-0.905, 11.32, 14.436], [-10.345, 12.875, 14.416], [-6.596, 6.467, 14.281], [-2.951, 12.876, 14.362], [-2.237, 3.877, 14.351], [-9.689, 16.786, 14.396], [-6.016, 10.361, 14.281], [-9.678, 8.92, 14.275], [-5.955, 15.436, 14.343], [-2.262, 8.965, 14.412], [-11.132, 10.74, 13.3], [-7.445, 4.306, 13.291], [-3.716, 10.715, 13.301], [-3.714, 2.143, 13.302], [-11.152, 15.017, 13.376], [-7.43, 8.582, 13.229], [-9.281, 12.865, 11.887], [-5.544, 6.443, 11.833], [-1.839, 12.868, 11.884], [-2.792, 4.848, 11.88], [-10.218, 17.718, 11.878], [-6.523, 11.288, 11.834], [-10.226, 8.019, 11.83], [-6.518, 14.468, 11.877], [-2.799, 8.042, 11.883], [-0.787, 6.446, 11.942], [-8.201, 6.431, 11.85], [-4.502, 12.874, 11.908], [-1.465, 2.539, 11.916], [-8.908, 15.409, 11.948], [-5.182, 8.994, 11.855], [-8.911, 10.327, 11.858], [-5.18, 3.899, 11.911], [-1.458, 10.331, 11.947], [-3.715, 2.147, 10.608], [-0.001, 8.583, 10.627], [-7.432, 8.584, 10.578], [-0.016, 4.299, 10.606], [-7.432, 4.273, 10.603], [-3.702, 10.737, 10.605], [-1.859, 6.436, 9.332], [-9.29, 6.436, 9.332], [-5.575, 12.872, 9.332], [-0.929, 1.608, 9.332], [-8.36, 14.48, 9.332], [-4.644, 8.044, 9.332], [-8.36, 11.264, 9.332], [-4.644, 4.828, 9.332], [-0.929, 11.264, 9.332], [-10.346, 12.872, 9.332], [-6.63, 6.436, 9.332], [-2.915, 12.872, 9.332], [-2.259, 3.912, 9.332], [-9.69, 16.784, 9.332], [-5.974, 10.348, 9.332], [-9.69, 8.96, 9.332], [-5.974, 15.396, 9.332], [-2.259, 8.96, 9.332], [-0.0, 4.291, 8.001], [-7.432, 4.291, 8.001], [-3.716, 10.727, 8.001], [-3.715, 2.145, 8.001], [-11.147, 15.017, 8.001], [-7.431, 8.581, 8.001], [-9.306, 12.872, 6.938], [-5.59, 6.436, 6.938], [-1.874, 12.872, 6.938], [-2.779, 4.813, 6.937], [-10.21, 17.685, 6.937], [-6.494, 11.249, 6.937], [-10.21, 8.06, 6.937], [-6.494, 14.496, 6.937], [-2.778, 8.06, 6.937], [-0.793, 6.436, 6.653], [-8.224, 6.436, 6.653], [-4.509, 12.872, 6.653], [-1.461, 2.531, 6.653], [-8.893, 15.404, 6.653], [-5.177, 8.968, 6.653], [-8.893, 10.341, 6.656], [-5.178, 3.904, 6.656], [-1.462, 10.341, 6.656], [-3.717, 2.146, 5.5], [-0.001, 8.582, 5.5], [-7.433, 8.582, 5.5], [-11.147, 10.727, 5.5], [-7.431, 4.291, 5.5], [-3.715, 10.727, 5.5], [-7.452, 21.456, 16.341], [-7.688, 24.953, 16.896], [-9.27, 14.972, 17.216], [-12.132, 26.239, 17.223], [-10.295, 19.427, 16.881], [-12.081, 16.69, 17.256], [-4.267, 19.975, 16.881], [-10.931, 23.244, 16.443], [-13.373, 20.166, 17.091], [-4.116, 10.763, 16.445], [-14.429, 23.403, 17.078], [-5.529, 14.43, 17.042], [-7.237, 17.486, 16.428], [-5.327, 22.061, 19.852], [-6.16, 12.5, 19.846], [-6.983, 15.97, 19.774], [-9.587, 13.439, 19.993], [-7.803, 19.564, 19.871], [-10.266, 17.116, 19.912], [-13.133, 27.557, 19.968], [-8.733, 22.934, 19.838], [-11.211, 20.575, 19.827], [-13.833, 18.124, 19.826], [-12.224, 24.016, 19.812], [-3.58, 15.1, 20.082], [-4.538, 18.609, 19.862], [-3.28, 9.655, 22.765], [-4.138, 13.12, 22.765], [-4.996, 16.586, 22.765], [-7.568, 14.11, 22.765], [-5.853, 20.052, 22.765], [-8.426, 17.576, 22.765], [-10.998, 15.101, 22.765], [-6.711, 23.517, 22.765], [-9.283, 21.042, 22.765], [-11.856, 18.566, 22.765], [-10.141, 24.507, 22.765], [-12.713, 22.032, 22.765], [-13.571, 25.497, 22.765], [-7.282, 21.537, 25.626], [-8.14, 25.002, 25.626], [-8.997, 15.596, 25.626], [-11.57, 25.993, 25.626], [-9.855, 19.061, 25.626], [-12.427, 16.586, 25.626], [-3.852, 20.547, 25.626], [-10.712, 22.527, 25.626], [-13.285, 20.052, 25.626], [-4.71, 11.14, 25.626], [-14.142, 23.517, 25.626], [-5.567, 14.606, 25.626], [-6.425, 18.071, 25.626]]}, "structure_relaxed_by_DFT": {"cell_angstrom": [[0.0, 12.872, 0.0], [-11.148, 6.436, 0.0], [0.0, 0.0, 31.126]], "elements": ["Ti", "Ti", "Ti", "Ti", "Ti", "Ti", "Ti", "Ti", "Ti", "Si", "Si", "Si", "Si", "Si", "Si", "Si", "Si", "Si", "Ti", "Ti", "Ti", "Ti", "Ti", "Ti", "Ti", "Ti", "Ti", "Ti", "Ti", "Ti", "Ti", "Ti", "Ti", "Si", "Si", "Si", "Si", "Si", "Si", "Si", "Si", "Si", "Ti", "Ti", "Ti", "Ti", "Ti", "Ti", "Ti", "Ti", "Ti", "Ti", "Ti", "Ti", "Ti", "Ti", "Ti", "Si", "Si", "Si", "Si", "Si", "Si", "Si", "Si", "Si", "Ti", "Ti", "Ti", "Ti", "Ti", "Ti", "Ti", "Ti", "Ti", "Ti", "Ti", "Ti", "Ti", "Ti", "Ti", "Si", "Si", "Si", "Si", "Si", "Si", "Si", "Si", "Si", "Ti", "Ti", "Ti", "Ti", "Ti", "Ti", "Pb", "Pb", "Pb", "Pb", "Pb", "Pb", "Pb", "Pb", "Pb", "Pb", "Pb", "Pb", "Pb", "Pb", "Pb", "Pb", "Pb", "Pb", "Pb", "Pb", "Pb", "Pb", "Pb", "Pb", "Pb", "Pb", "Pb", "Pb", "Pb", "Pb", "Pb", "Pb", "Pb", "Pb", "Pb", "Pb", "Pb", "Pb", "Pb", "Pb", "Pb", "Pb", "Pb", "Pb", "Pb", "Pb", "Pb", "Pb", "Pb", "Pb", "Pb", "Pb"], "positions_angstrom": [[-1.874, 6.414, 14.453], [-9.283, 6.43, 14.227], [-5.661, 12.891, 14.341], [-0.896, 1.528, 14.334], [-8.324, 14.476, 14.45], [-4.641, 8.054, 14.225], [-8.366, 11.265, 14.233], [-4.584, 4.899, 14.331], [-0.935, 11.289, 14.458], [-10.331, 12.877, 14.418], [-6.606, 6.463, 14.266], [-2.965, 12.869, 14.316], [-2.225, 3.871, 14.302], [-9.695, 16.793, 14.405], [-6.005, 10.358, 14.276], [-9.677, 8.93, 14.268], [-5.947, 15.447, 14.319], [-2.26, 8.949, 14.412], [-11.111, 10.74, 13.256], [-7.451, 4.312, 13.258], [-3.72, 10.696, 13.26], [-3.714, 2.146, 13.284], [-11.147, 15.015, 13.361], [-7.428, 8.584, 13.191], [-9.274, 12.864, 11.851], [-5.562, 6.442, 11.809], [-1.831, 12.871, 11.857], [-2.797, 4.851, 11.852], [-10.216, 17.717, 11.85], [-6.51, 11.271, 11.816], [-10.218, 8.035, 11.812], [-6.515, 14.463, 11.861], [-2.801, 8.039, 11.85], [-0.778, 6.45, 11.952], [-8.203, 6.434, 11.836], [-4.491, 12.87, 11.911], [-1.466, 2.548, 11.911], [-8.91, 15.411, 11.956], [-5.183, 8.987, 11.835], [-8.903, 10.327, 11.838], [-5.186, 3.893, 11.909], [-1.456, 10.323, 11.957], [-3.715, 2.145, 10.603], [0.001, 8.582, 10.626], [-7.431, 8.582, 10.572], [-0.013, 4.302, 10.602], [-7.433, 4.272, 10.602], [-3.698, 10.735, 10.603], [-1.859, 6.436, 9.332], [-9.29, 6.436, 9.332], [-5.575, 12.872, 9.332], [-0.929, 1.608, 9.332], [-8.36, 14.48, 9.332], [-4.644, 8.044, 9.332], [-8.36, 11.264, 9.332], [-4.644, 4.828, 9.332], [-0.929, 11.264, 9.332], [-10.346, 12.872, 9.332], [-6.63, 6.436, 9.332], [-2.915, 12.872, 9.332], [-2.259, 3.912, 9.332], [-9.69, 16.784, 9.332], [-5.974, 10.348, 9.332], [-9.69, 8.96, 9.332], [-5.974, 15.396, 9.332], [-2.259, 8.96, 9.332], [-0.0, 4.291, 8.001], [-7.432, 4.291, 8.001], [-3.716, 10.727, 8.001], [-3.715, 2.145, 8.001], [-11.147, 15.017, 8.001], [-7.431, 8.581, 8.001], [-9.306, 12.872, 6.938], [-5.59, 6.436, 6.938], [-1.874, 12.872, 6.938], [-2.779, 4.813, 6.937], [-10.21, 17.685, 6.937], [-6.494, 11.249, 6.937], [-10.21, 8.06, 6.937], [-6.494, 14.496, 6.937], [-2.778, 8.06, 6.937], [-0.793, 6.436, 6.653], [-8.224, 6.436, 6.653], [-4.509, 12.872, 6.653], [-1.461, 2.531, 6.653], [-8.893, 15.404, 6.653], [-5.177, 8.968, 6.653], [-8.893, 10.341, 6.656], [-5.178, 3.904, 6.656], [-1.462, 10.341, 6.656], [-3.717, 2.146, 5.5], [-0.001, 8.582, 5.5], [-7.433, 8.582, 5.5], [-11.147, 10.727, 5.5], [-7.431, 4.291, 5.5], [-3.715, 10.727, 5.5], [-7.423, 21.45, 16.308], [-7.724, 25.007, 16.84], [-9.28, 15.048, 17.236], [-12.065, 26.26, 17.251], [-10.354, 19.424, 16.815], [-12.097, 16.653, 17.275], [-4.189, 19.927, 16.806], [-10.989, 23.258, 16.41], [-13.435, 20.128, 17.01], [-4.096, 10.769, 16.421], [-14.414, 23.337, 16.998], [-5.552, 14.443, 17.025], [-7.209, 17.489, 16.415], [-5.321, 22.071, 19.934], [-6.183, 12.516, 19.796], [-6.951, 16.031, 19.818], [-9.537, 13.507, 19.988], [-7.778, 19.563, 19.927], [-10.309, 17.122, 19.9], [-13.111, 27.541, 19.965], [-8.756, 22.956, 19.949], [-11.219, 20.543, 19.76], [-13.845, 18.133, 19.856], [-12.188, 24.016, 19.859], [-3.554, 15.105, 20.05], [-4.473, 18.62, 19.775], [-3.291, 9.644, 22.673], [-4.149, 13.11, 22.673], [-5.006, 16.576, 22.673], [-7.579, 14.1, 22.673], [-5.864, 20.041, 22.673], [-8.436, 17.566, 22.673], [-11.009, 15.09, 22.673], [-6.721, 23.507, 22.673], [-9.294, 21.031, 22.673], [-11.866, 18.556, 22.673], [-10.151, 24.497, 22.673], [-12.724, 22.021, 22.673], [-13.581, 25.487, 22.673], [-7.293, 21.526, 25.533], [-8.15, 24.992, 25.533], [-9.008, 15.585, 25.533], [-11.58, 25.982, 25.533], [-9.866, 19.051, 25.533], [-12.438, 16.576, 25.533], [-3.863, 20.536, 25.533], [-10.723, 22.517, 25.533], [-13.296, 20.041, 25.533], [-4.72, 11.13, 25.533], [-14.153, 23.507, 25.533], [-5.578, 14.595, 25.533], [-6.435, 18.061, 25.533]]}, "work_of_adhesion_is_capped": "The calculated work to part is larger than the metal's own work of cohesion, so the work of adhesion is the latter. The work to part is the interface's, and a margin of under about 0.1 J/m² doesn't settle which would break first.", "notes_on_the_results": {"warnings": ["The first layer's atoms have moved sideways against one another by 0.5 Å in rms, so that layer has turned or rearranged under the rest of the film, and the results are for that structure. In PET-MAD this placing takes 1.19 J/m² to part, against a median of 1.19 for all 16."]}, "run_times": ["search of a film's placings with PET-MAD (148 atoms): 198 s on 16 vCPUs (AMD EPYC).", "r²SCAN+rVV10 relaxation of a slab (148 atoms): 202 s on 60 vCPUs (AMD EPYC).", "r²SCAN+rVV10 relaxation of a slab, 4 runs (52 to 96 atoms): 53 to 1,067 s each on 16 vCPUs (AMD EPYC, Intel Xeon)."]}